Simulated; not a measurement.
{"property": "capture of carriers at a defect's level", "host": "β-Ga₂O₃", "formula": "Ga2O3", "space_group": "C2/m", "defect": "As on a site of O", "symbol": "As_O", "level": "(+2/+1)", "lies_on": "site 1 of O's 3 kinds (3 Ga at a mean 1.91 Å in the crystal)", "method": "Every value is calculated by DFT, and not measured, in our plane-wave PAW DFT code. Each is under its method's name: the screened hybrid HSE06; DD-r²SCAN, which is r²SCAN with a share of 1/ε∞ = 0.265 of unscreened exact exchange; the middle-range hybrid HISS; or plain r²SCAN, whose gap is too narrow. The cell has 170 sites, on r²SCAN's lattice, with one mean-value k-point and smooth cutoffs centred on 510 eV (HSE06 and HISS) and 540 eV (DD-r²SCAN and r²SCAN). Each charge's start came from a search of many sites, shapes and spins in r²SCAN and HSE06. HSE06 relaxed those starts. To find two states that a downhill path joins, one charge's structure is then given the other charge and relaxed. Each method relaxed both states at those spins, and followed each along the line through the minima, with closed shells kept unpolarised. Lower electronic states were searched for at both minima's structures, and not at the other points. The points take a looser SCF tolerance than the default, which moved a test's energy by under 0.2 meV. Where the carrier leaves its orbital on the defect, the difference of the two curves is extended as a straight line. Levels have Kumagai and Oba's correction (Phys. Rev. B 89, 195205), and count from that method's own band edges. The ions beyond the cell are added, as a second vibration that a point charge displaces, to the relaxation energies, Huang–Rhys factors, light, barriers and cross-sections. Cross-sections follow Alkauskas, Yan and Van de Walle (Phys. Rev. B 90, 075202), on each method's anharmonic curves. All take HSE06's electron–phonon coupling with the bands within 26 meV of the edge, uncorrected for the cell's charge, and a point charge's Sommerfeld factor at HSE06's harmonic mean mass. That analysis is by our own code. There is no spin–orbit coupling, dispersion term, vibrational entropy or narrowing of the gap by vibrations.", "lab_check": {"result": "This kind missed most of the marks that were set before it was compared with measurements. Only its levels passed. The figures are HSE06's, mostly for Si, Ge and GaN, and no gate oxide or silicon nitride was checked.", "levels": "Passed in HSE06 and DD-r²SCAN, and missed in the other two. 55 of 57 were found, and missed by 0.13 eV on average (10% of the gap), and by up to 0.67. DD-r²SCAN's missed by 0.13, HISS's by 0.18 and r²SCAN's by 0.28. Differences within a host missed by 0.14 eV, which is 90% of their mean size, though those over 0.2 eV had the right sign in 93% of pairs. The only three in oxides (Ga₂O₃ and ZnO) were all about 0.4 eV too shallow (34 to 71% of their depth). HSE06's gaps of GaN and AlN are 8% too narrow, and the other hybrids' 5 to 16% too wide. Oxides' gaps may be further off.", "relaxation_energies": "Missed. 20 were too large by 0.17 eV on average (53% of the measured mean), as an offset and not a factor, and the other hybrids' were larger still. In GaN about 0.07 eV of that comes from how the measured ones are defined. Changes within a host were good to 28%, and those over 0.1 eV had the right sign in 96% of pairs. Ten phonon energies were 37% too low, largely as they leave out the ions beyond the cell.", "light": "Missed. All 16 energies were too low, by 0.45 eV on average (17%; DD-r²SCAN's missed by 12% and HISS's by 11%) and by up to 1.3 in ZnO, though changes over 0.2 eV within a host all had the right sign. Ten widths in GaN were within 11% on average, but their order was unreliable.", "cross_sections": "Missed badly. 30 of 44 got a value. The 16 that release under three times their relaxation energy were off by a median factor of 10, and by up to 10⁵. The other 14 were off by a median factor of about 6,000, and by up to 10¹⁰ or more, nearly all too low, as were all 7 at attractive centres.", "barriers": "Missed. The cross-sections' own had a value for only 11, which missed by 0.02 eV on average, or as much as their size. Of the 16 classical barriers on the curves, 8 were under 0.1 eV, and the rest were 0.12 to 2.3 eV. So a high barrier or a small cross-section here doesn't show that the real capture is slow."}, "known_error": "A random sample, of 69 levels of 25 defects, was repeated in HSE06 in a cell about twice as large, at one k-point. In gaps over 2 eV the levels moved by 0.3% of the gap on average, the relaxation energies by 1.5% of their mean and the barriers by 5% of theirs. In narrower gaps those were 1.3%, 7% and 27%, the last mostly in a few cases. Cross-sections typically moved under twofold, but at worst by over 10⁵ (in Ge). By the later, fuller set of those repeats, about one in nine distances between the minima, and one in seven Huang–Rhys factors, moved by 10% or more. Searching 26 crossings in all coordinates changed their barriers by about 20% of their mean, and lowered 5 by over 0.1 eV. In a small cell, VASP's HSE06 repeated 172 sums of the two relaxation energies to 0.3% of their mean in the wider gaps, and to 0.5% in the narrower. In one more it ended in another electronic state, and was 55% higher. A barrier that rests on an extended curve is rough. Searching 47 defects again, with three times the random moves, found a state that was over 0.1 eV lower at 5 of their 154 stable charges (3%), all in oxides.", "definitions": "Q is the mass-weighted distance along the straight line from the higher charge's minimum (x = 0) to the lower's (x = 1). A charge's relaxation energy is its energy at the other's structure above its own minimum. Its phonon energy is from the cell's curvature along Q about that minimum, and its Huang–Rhys factor counts the phonons in its relaxation. A barrier on the curves is the least classical energy at which the two states meet, with the carrier at its band's edge. Tunnelling or a crossing off the line can make a real activation energy far lower, and a repulsive centre's field adds to it. Marcus's is (released − λ)²/4λ, for the mean relaxation energy λ, where the two are within twofold. A capture is inverted if it releases more than the final charge's relaxation energy. Light's energies are vertical ones, between the level and that band's edge. They're given where they lie in the gap and both charges keep the carrier on the defect, and don't show that it glows. A width is at half height, for a Gaussian. It takes one vibration along the line for all those in the cell, and so is narrower than they would give wherever soft and stiff ones both take part. A cross-section is for direct capture by many phonons alone, into one final structure, and is the coefficient over √(3kT/m), with the density-of-states mass. It leaves out capture through excited or hydrogen-like states, other vibrations, Auger capture and light, so a real one can be far larger. The carrier is taken to be in its band, though many oxides trap holes by themselves. A host's atom between the sites, with an empty site beside it, has sometimes just swung aside by about 1 Å, with its bonds whole. A small v is a vacancy.", "notes_with_values_in_HSE06_unless_they_name_another_method": ["In this host HSE06 traps a hole with no defect, about 0.24 eV from its band's edge. So a defect binds one only by as much as its level is deeper than that.", "Some of these results are doubtful; see the notes after them."], "band_gap_eV": {"HSE06": 4.21, "DD-r²SCAN": 5.54, "HISS": 5.39, "r²SCAN": 3.02}, "level_above_valence_band_eV": {"HSE06": 2.2, "DD-r²SCAN": 2.9, "HISS": 2.79, "r²SCAN": 1.4}, "distance_between_the_minima_u½Å": {"HSE06": 2.97, "DD-r²SCAN": 3.12, "HISS": 3.28, "r²SCAN": 2.8}, "longest_move_of_an_atom_Å": {"HSE06": 0.16, "DD-r²SCAN": 0.17, "HISS": 0.18, "r²SCAN": 0.15}, "part_of_each_relaxation_energy_from_ions_beyond_the_cell_eV": 0.3, "states": [{"charge": 2, "net_spin_μB": 1, "structure_in_HSE06": "One As lies 0.74 Å from a 3-fold site of O, with 1 O at 1.83 Å and 2 Ga at 2.31 to 2.48 Å. Of the host's other atoms, these have drawn apart: Ga–O from 1.94 to 2.71 Å.", "relaxation_energy_eV": {"HSE06": 1.08, "DD-r²SCAN": 1.16, "HISS": 1.21, "r²SCAN": 0.98}, "phonon_energy_meV": {"HSE06": 27, "DD-r²SCAN": 27, "HISS": 27, "r²SCAN": 27}, "Huang_Rhys_factor": {"HSE06": 32.0, "DD-r²SCAN": 35.0, "HISS": 38.0, "r²SCAN": 29.0}}, {"charge": 1, "net_spin_μB": 0, "structure_in_HSE06": "One As lies 0.58 Å from a 3-fold site of O, with 1 O at 1.89 Å and 3 Ga at 2.27 to 2.53 Å. Of the host's other atoms, these have drawn apart: Ga–O from 1.94 to 2.81 Å.", "relaxation_energy_eV": {"HSE06": 1.11, "DD-r²SCAN": 1.18, "HISS": 1.22, "r²SCAN": 1.03}, "phonon_energy_meV": {"HSE06": 29, "DD-r²SCAN": 28, "HISS": 28, "r²SCAN": 29}, "Huang_Rhys_factor": {"HSE06": 32.0, "DD-r²SCAN": 35.0, "HISS": 37.0, "r²SCAN": 29.0}}], "electron_capture": {"reaction": "As_O(+2) + e⁻ → As_O(+1)", "centre": "attractive", "energy_released_eV": {"HSE06": 2.01, "DD-r²SCAN": 2.64, "HISS": 2.6, "r²SCAN": 1.62}, "barrier_on_the_curves_eV": {"r²SCAN": 0.09}, "Marcus's_barrier_eV": {"HSE06": 0.19, "DD-r²SCAN": 0.46, "HISS": 0.4, "r²SCAN": 0.09}, "emitted_light_eV": {"HSE06": 0.9, "DD-r²SCAN": 1.46, "HISS": 1.38, "r²SCAN": 0.59}, "its_width_at_0_K_eV": {"HSE06": 0.5, "DD-r²SCAN": 0.51, "HISS": 0.51}, "absorbed_light_that_frees_the_carrier_eV": {"HSE06": 3.09, "DD-r²SCAN": 3.8, "HISS": 3.81, "r²SCAN": 2.61}, "doubts_on_the_cross_section": "With the coupling at As_O(+2) instead, HSE06 gives 4.2e-18 cm². An attractive centre often captures much faster through its hydrogen-like states.", "direct_multiphonon_cross_section_at_300_K_cm²": {"HSE06": 1.2e-16, "DD-r²SCAN": 1.2e-19, "HISS": 4.9e-19, "r²SCAN": 1.3e-15}, "its_range_among_the_hybrids_in_decades": 3.0, "in_HSE06": {"coupling_eV_per_u½Å": 0.0089, "coupling_taken_at": "As_O(+1)", "Sommerfeld_factor_at_300_K": 15.0, "coefficient_at_300_K_cm³_per_s": 2.6e-09, "cross_section_cm²": {"150 K": 6.5e-17, "450 K": 2.1e-16}, "its_activation_energy_near_300_K_eV": 0.04}}, "hole_capture": {"reaction": "As_O(+1) + h⁺ → As_O(+2)", "centre": "repulsive", "energy_released_eV": {"HSE06": 2.2, "DD-r²SCAN": 2.9, "HISS": 2.79, "r²SCAN": 1.4}, "barrier_on_the_curves_eV": {"r²SCAN": 0.05}, "Marcus's_barrier_eV": {"HSE06": 0.28, "DD-r²SCAN": 0.64, "HISS": 0.51, "r²SCAN": 0.04}, "emitted_light_eV": {"HSE06": 1.12, "DD-r²SCAN": 1.74, "HISS": 1.58, "r²SCAN": 0.41}, "its_width_at_0_K_eV": {"HSE06": 0.49, "DD-r²SCAN": 0.51, "HISS": 0.51}, "absorbed_light_that_frees_the_carrier_eV": {"HSE06": 3.31, "DD-r²SCAN": 4.08, "HISS": 4.01, "r²SCAN": 2.43}, "doubts_on_the_cross_section": "A point charge overstates the repulsion of so heavy or weakly screened a carrier.", "direct_multiphonon_cross_section_at_300_K_cm²": {"HSE06": 1.1e-23, "DD-r²SCAN": "under 1e-24", "HISS": "under 1e-24", "r²SCAN": 6.7e-21}, "in_HSE06": {"coupling_eV_per_u½Å": 0.0065, "coupling_taken_at": "As_O(+2)", "Sommerfeld_factor_at_300_K": 1.4e-05, "coefficient_at_300_K_cm³_per_s": 6.4e-17, "cross_section_cm²": {"150 K": "under 1e-24", "450 K": 2.2e-22}, "its_activation_energy_near_300_K_eV": 0.19}}, "agreement_between_methods": {"the_level_lies": {"in the gap's upper half": "HSE06, DD-r²SCAN and HISS", "in the gap's lower half": "r²SCAN"}, "the_lower_barrier_on_the_curves_is": {"the electron's": "HSE06, DD-r²SCAN and HISS", "neither, within 0.05 eV or both too high": "r²SCAN"}, "the_electron's_capture_is": {"inverted": "HSE06, DD-r²SCAN, HISS and r²SCAN"}, "the_hole's_capture_is": {"inverted": "HSE06, DD-r²SCAN, HISS and r²SCAN"}, "range_of_λ_among_the_hybrids_as_percent_of_its_mean": 10}, "atoms_in_HSE06": {"orbital_that_takes_the_carrier": "By Löwdin's projections at x = 0.5 and one k-point, which can make like atoms differ, it has 53% on As1 (mostly p), 6% on Ga2 (mostly p), 6% on O4 (mostly p) and 5% on O2 (mostly p), and 1% on the half of the atoms that is furthest from the defect.", "bonds_and_near_distances_that_change_most_Å_from_+2_to_+1": ["Ga3–As1 2.767 → 2.526", "Ga2–O6 2.067 → 2.212", "Ga2–As1 2.482 → 2.337", "Ga2–O3 2.070 → 2.156", "O1–Ga4 2.128 → 2.056", "Ga5–O5 2.063 → 1.993"], "columns": "atom | place at x = 0, in Å from the defect's middle | move to x = 1, in Å | moments at x = 0 and 1, in μB | Bader charges likewise", "nearest_atoms": ["As1 | 0.00 0.00 0.00 | -0.10 0.04 0.12 | 0.51 0.00 | 0.23 -0.13", "O1 | 1.49 -0.91 -0.52 | -0.02 0.09 0.04 | 0.05 0.00 | -1.26 -1.27", "Ga1 | -1.24 0.20 -1.94 | 0.00 -0.02 0.10 | 0.02 0.00 | 1.77 1.73", "Ga2 | -0.99 -1.45 1.76 | 0.00 -0.05 -0.12 | 0.07 0.00 | 1.90 1.81", "O2 | 1.82 1.76 -0.85 | 0.07 0.07 -0.01 | 0.07 0.00 | -1.32 -1.34", "Ga3 | -0.97 1.89 1.78 | 0.10 -0.02 -0.09 | 0.03 0.00 | 1.97 1.92", "O3 | 0.98 -1.33 2.38 | 0.04 0.00 0.02 | 0.01 0.00 | -1.34 -1.35", "O4 | -0.61 -2.86 0.42 | 0.00 -0.12 -0.02 | 0.06 0.00 | -1.32 -1.34", "O5 | 0.95 1.77 2.27 | 0.07 0.06 0.05 | 0.03 0.00 | -1.34 -1.35", "Ga4 | 2.21 0.31 -2.11 | -0.04 0.01 0.07 | 0.01 0.00 | 2.05 2.05", "O6 | -1.11 0.23 2.96 | 0.03 0.02 0.02 | 0.01 0.00 | -1.34 -1.34", "Ga5 | 0.82 3.28 3.67 | 0.01 0.00 0.01 | 0.00 0.00 | 2.05 2.05"]}, "curves_in_HSE06": {"columns": "x | Q in u½Å | the cell's energy in eV above its own minimum, of As_O(+2) | of As_O(+1). Brackets mark a point that the curve leaves out, as one charge's electrons are changing their state there or before it, and a dash one that wasn't obtained.", "points": ["-1.82 | -5.42 | 2.583 | –", "-1.34 | -3.97 | 1.398 | (3.713)", "-0.87 | -2.60 | 0.600 | (2.638)", "-0.42 | -1.26 | 0.140 | 1.600", "0.00 | 0.00 | 0.000 | 0.812", "0.25 | 0.74 | 0.049 | 0.463", "0.50 | 1.49 | 0.197 | 0.209", "0.75 | 2.23 | 0.442 | 0.053", "1.00 | 2.97 | 0.785 | 0.000", "1.41 | 4.18 | 1.548 | 0.146", "1.82 | 5.42 | 2.583 | 0.608", "2.24 | 6.66 | (3.784) | 1.408", "2.67 | 7.94 | – | 2.609"]}, "host_crystal": {"primitive_cell_Å": ["0.0000 3.0398 0.0000", "-1.3888 0.0000 5.6410", "6.1283 -1.5199 0.0022"], "supercell_matrix": [[-2, -2, -1], [-4, 1, 0], [1, -1, -2]], "nearest_image_Å": 12.6, "means_over_directions_in_r²SCAN": {"optical_permittivity": 3.78, "static_permittivity": 11.0, "mean_longitudinal_optical_phonon_meV": 80}, "masses_of_one_band_and_valley_in_HSE06": {"electron": {"density_of_states": 0.27, "harmonic_mean": 0.27}, "hole": {"density_of_states": 3.7, "harmonic_mean": 3.6}}}, "notes_on_the_results": {"notes_with_values_in_HSE06_unless_they_name_another_method": ["As_O(+2) is never the lowest charge (a negative U), by at least 0.36 eV: +3 and +1 are equal at 2.28 eV from the valence band's edge, though their lowest states and its own aren't all on one kind of site.", "This As_O(+1) lies 0.28 eV above the lowest that was found at that charge, which lies on site 3 of O's 3 kinds (3 Ga at a mean 1.87 Å in the crystal). The level between the two charges' lowest states, which needs a change of site, is at 1.93 eV from the valence band's edge."]}, "run_times": ["HSE06 relaxation and search for lower electronic states in our DFT code (170 atoms): 24 s on one H100.", "HSE06 relaxation and search for lower electronic states in our DFT code, 3 runs (170 atoms): 19 to 41 s each on one H200.", "HSE06 in our DFT code: both charges' relaxations, the points of both curves, and the searches for lower electronic states (170 atoms): 161 s on one H200.", "HSE06 relaxation of the perfect supercell, and band edges in the primitive cell, in our DFT code (170 atoms): 19 s on one H200.", "HSE06 electron–phonon couplings with the band edges in our DFT code (170 atoms): 156 s on one H200.", "DD-r²SCAN in our DFT code: both charges' relaxations, the points of both curves, and the searches for lower electronic states (170 atoms): 243 s on one H200.", "DD-r²SCAN relaxation of the perfect supercell, and band edges in the primitive cell, in our DFT code (170 atoms): 17 s on one H200.", "HISS in our DFT code: both charges' relaxations, the points of both curves, and the searches for lower electronic states (170 atoms): 237 s on one H200.", "HISS relaxation of the perfect supercell, and band edges in the primitive cell, in our DFT code (170 atoms): 51 s on one H200.", "r²SCAN in our DFT code: both charges' relaxations, the points of both curves, and the searches for lower electronic states (170 atoms): 489 s on 32 vCPUs (AMD EPYC).", "r²SCAN relaxation of the perfect supercell, and band edges in the primitive cell, in our DFT code (170 atoms): 20 s on 32 vCPUs (AMD EPYC)."]}